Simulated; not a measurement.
{"formula": "IrZn3", "space_group": "Pmmn", "property": "plasma frequency and Fermi velocity", "method": {"name": "r²SCAN", "program": "The DFT code and BoltzTraP2 26.3.1", "known_error": "In our tests on 28 metals, its plasma frequencies missed the measured ones by 13% in the median and were mostly too high, most of all in the magnets Fe and FeSn, at 1.7 and 2.6 times the measured."}, "notes": ["BoltzTraP2 interpolated the bands from 300 irreducible k-points. The sums over the Fermi surface are at 300 K, without spin–orbit coupling. The plasma frequency is Drude's, unscreened. All electrons are taken to have one mean free path λ, which isn't calculated. Correlations that make electrons heavier are left out."], "values": {"plasma_frequency_eV": 5.2, "rms_fermi_velocity_1e5_m_per_s": 6.58, "resistivity_times_mean_free_path_1e-16_ohm_m2": 12.6, "lowest_plasma_frequency_eV": 4.28, "highest_plasma_frequency_eV": 6.34, "resistivity_times_mean_free_path_along_best_axis_1e-16_ohm_m2": 8.98, "resistivity_times_mean_free_path_along_worst_axis_1e-16_ohm_m2": 18.3}, "structure": {"origin_choice": 2, "cell": {"a": 4.285, "b": 5.287, "c": 4.827}, "sites": [["Ir", "2a", 0.25, 0.25, 0.1723], ["Zn", "2b", 0.25, 0.75, 0.138], ["Zn", "4e", 0.25, 0.0061, 0.6605]], "relaxed_in": "r²SCAN", "starting_structure": "a calculated one from the Open Quantum Materials Database"}, "ground_state": {"method": "r²SCAN", "program": "dft", "energy_above_hull_meV_per_atom": 9, "magnetic_order": "none"}, "notes_on_the_results": {"notes": ["The plasma frequency is 6.34 eV along a, 4.76 along c and 4.28 along b, with a root mean square of 5.20. On their own k-mesh, these sums have 0.33 states per eV and atom at the Fermi level.", "The resistivity times λ is 8.98 × 10⁻¹⁶ Ω m² along a, 13.8 along c and 18.3 along b, with a harmonic mean of 12.6."]}, "run_times": {"this_property": ["r²SCAN single point with band energies (8 atoms, 420 k-points, bands at 128 k-points): 19 s on 4 vCPUs (AMD EPYC).", "r²SCAN single point with band energies, 2 runs (8 atoms, 420 k-points): 9 s (bands at 300 k-points) and 12 s (bands at 320 k-points) on 16 vCPUs (AMD EPYC).", "BoltzTraP2, band interpolation and Boltzmann transport, 2 runs (8 atoms, 5 bands): 7 s (128 irreducible k-points) and 9 s (300 irreducible k-points) on 4 vCPUs (AMD EPYC).", "Together these used 7.9 vCPU-minutes."]}}